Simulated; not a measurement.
{"material": "amorphous Ge₃₅S₆₅", "family": "infrared chalcogenide glasses", "design": {"base": "S", "second": "Ge", "second_percent": 35, "third": null, "third_percent": 0, "fourth": null, "fourth_percent": 0}, "nominal_atomic_percent": {"Ge": 35.0, "S": 65.0}, "method": "One cell of this glass, which learned potentials quenched from the melt and DFT then relaxed. One cell's values scatter about the glass's. The melts were cooled under a load, which was chosen to bring six trial glasses near their measured densities. So fast a quench leaves more disorder than a real glass has, and the composition may really crystallise or unmix. VASP then calculated the cells in r²SCAN+rVV10 at one k-point, without spin. A cell counts as relaxed if no force is over 0.15 eV/Å. A learned potential proposes how the ions follow a strain or a field, and directions in which it slides are pinned. That can leave one cell's modulus a fifth too high. The moduli are Voigt's averages, an upper bound. Neighbours are counted within 0.4 Å of the sum of their covalent radii but not across four-membered rings, and their means are over the atoms. The mean bond length averages each kind of bond's median. The formation energy is from the elements' crystals and molecules, whose runs had their own cutoff and k-meshes, with no correction. The electrons' responses are plain r²SCAN's. The spectrum is of independent electrons on a finer mesh, with the empty bands raised by HSE06's shift. Tauc's line is fitted where α is 100,000 to 400,000 per cm. The index is at 1550 nm, from that spectrum alone. The index leaves out the defects' absorption, below the Tauc gap or under 0.25 eV in r²SCAN. A nearly gapless cell's index can be a fifth from the others'.", "check_against_measurements": {"summary": "Against measurements on chalcogenide films and glasses, this method's mean error, and its root-mean-square error in a change, were: density 3% low and 4% (32 cases, and 1 with no value); Young's modulus 14% low and 20% (32 cases); index 7% high and 11% (18 cases); dielectric constant κ 4% high and 24% (8 cases, and 2 with no value); Tauc gap 22% low and 29% (27 cases). Over amorphous materials of all sorts, they were 1% high and 2% for 50 bond lengths, and 1% high and 13% for 53 coordination numbers. Between like materials the Tauc gap did no better than predicting no change. There were too few cases to judge dielectric constant κ. No formation energy or thermal conductivity was compared.", "properties": {"density": {"bar": "met", "least_change_taken_as_resolved": "10%"}, "Young's modulus": {"bar": "missed, with an error in a change of 20%, against a bar of 13% and 44% for predicting no change", "least_change_taken_as_resolved": "22%"}, "refractive index": {"bar": "missed, with an error in a change of 11%, against a bar of 3.5% and 22% for predicting no change", "least_change_taken_as_resolved": "13%"}, "mean bond length": {"bar": "missed, with an error in a change of 2.7% among films, against a bar of 2% and 22% for predicting no change", "least_change_taken_as_resolved": "4%"}, "mean coordination number": {"bar": "missed, with an error in a change of 13% (15% among films), against a bar of 10% and 69% for predicting no change", "least_change_taken_as_resolved": "17%"}}, "failed": {"Tauc gap, between like materials": "an error in a change of 29%, against a bar of 9% and 24% for predicting no change"}}, "atoms_in_the_cell": {"Ge": 35, "S": 65}, "density_g_per_cm3": 2.657, "youngs_modulus_gpa": 15.927, "mean_coordination": 2.7, "mean_bond_length_angstrom": 2.239, "formation_energy_ev_per_atom": -0.272, "static_dielectric_constant": 6.633, "refractive_index": 2.084, "tauc_gap_ev": 2.38, "bulk_modulus_gpa": 10.805, "shear_modulus_gpa": 6.349, "electronic_dielectric_constant": 4.333, "hse06_gap_between_levels_at_gamma_ev": 2.03, "failures": [], "structure_from_the_learned_potential": {"cubic_cell_side_angstrom": 14.005, "positions_angstrom": {"Ge": [[11.051, 13.979, 1.491], [3.516, 8.195, 1.634], [0.229, 2.814, 9.442], [13.605, 5.864, 11.058], [4.172, 1.114, 4.935], [4.509, 4.682, 5.516], [0.26, 1.195, 12.597], [1.014, 0.929, 6.265], [12.799, 1.857, 3.673], [13.733, 12.627, 8.19], [7.164, 12.666, 9.05], [7.889, 6.42, 11.191], [12.404, 4.646, 3.865], [12.864, 7.202, 5.142], [6.402, 0.504, 11.173], [12.626, 8.729, 12.899], [1.701, 9.633, 8.663], [3.281, 7.012, 7.399], [6.5, 6.351, 8.156], [8.411, 13.189, 2.054], [5.766, 2.692, 13.009], [7.506, 10.402, 3.581], [10.763, 5.878, 12.898], [1.627, 10.298, 0.144], [3.9, 6.626, 4.216], [13.462, 12.269, 13.605], [12.456, 9.624, 6.631], [2.492, 3.745, 11.815], [7.909, 4.817, 0.574], [7.531, 7.681, 2.716], [1.719, 6.326, 13.885], [3.215, 11.998, 9.64], [7.941, 9.353, 9.157], [5.413, 12.92, 3.528], [10.318, 11.931, 8.087]], "S": [[0.204, 8.258, 0.402], [4.723, 0.755, 12.645], [0.088, 5.368, 5.166], [6.956, 4.947, 9.8], [7.66, 12.682, 11.241], [2.953, 10.223, 2.088], [6.581, 5.103, 6.268], [12.933, 1.847, 10.972], [6.359, 10.712, 8.361], [11.786, 13.314, 9.002], [10.713, 7.927, 13.795], [11.741, 7.577, 7.045], [7.673, 9.524, 1.485], [11.466, 6.61, 3.5], [8.296, 7.64, 7.803], [8.504, 5.719, 2.546], [4.76, 7.509, 8.951], [1.262, 7.528, 8.097], [7.054, 6.39, 13.294], [3.865, 8.281, 5.646], [2.398, 2.609, 9.93], [12.82, 5.013, 12.939], [13.773, 9.223, 4.888], [2.149, 10.087, 10.707], [6.442, 3.202, 1.071], [1.277, 13.248, 12.694], [12.243, 0.272, 13.562], [11.344, 2.986, 4.94], [13.974, 11.442, 1.507], [7.269, 8.572, 11.125], [3.353, 13.725, 3.39], [13.023, 7.971, 10.82], [5.761, 0.396, 9.044], [1.481, 2.779, 13.578], [4.279, 3.127, 3.987], [10.922, 11.111, 6.099], [12.341, 10.88, 12.259], [7.554, 2.322, 11.736], [1.301, 13.47, 9.378], [0.079, 12.931, 6.006], [1.839, 5.908, 11.38], [2.936, 10.934, 7.483], [3.045, 4.795, 7.161], [13.451, 10.364, 8.542], [9.869, 4.075, 13.885], [5.346, 6.994, 2.458], [8.035, 8.535, 4.678], [6.224, 0.284, 5.101], [13.585, 2.168, 7.449], [13.292, 4.837, 9.141], [2.187, 6.759, 2.78], [3.139, 1.016, 6.905], [3.515, 7.777, 13.509], [10.028, 5.961, 10.814], [9.304, 1.247, 1.976], [8.71, 13.364, 7.628], [12.957, 3.427, 2.069], [9.898, 10.343, 9.604], [0.93, 1.935, 4.293], [9.952, 12.18, 0.771], [6.303, 13.12, 1.464], [5.443, 10.826, 4.237], [12.338, 13.735, 3.255], [4.499, 4.436, 12.379], [8.714, 12.207, 4.034]]}}, "structure_relaxed_by_dft": {"cubic_cell_side_angstrom": 14.245, "positions_angstrom": {"Ge": [[11.288, 13.814, 1.623], [3.289, 8.204, 1.607], [0.147, 2.787, 9.787], [13.86, 5.92, 11.186], [4.208, 1.168, 5.167], [4.598, 4.823, 5.625], [14.155, 1.577, 13.562], [0.969, 1.029, 6.471], [13.25, 1.961, 3.506], [14.106, 12.842, 8.411], [7.464, 12.969, 9.155], [8.124, 6.635, 11.223], [12.809, 4.744, 3.947], [13.116, 7.327, 5.329], [6.671, 0.619, 11.272], [12.847, 8.886, 12.909], [1.809, 9.769, 8.837], [3.369, 7.171, 7.472], [6.699, 6.646, 8.135], [8.663, 13.048, 2.674], [5.963, 2.927, 12.951], [7.141, 10.463, 3.94], [10.991, 6.041, 13.043], [1.395, 10.441, 0.146], [3.763, 6.622, 4.216], [13.416, 12.523, 13.712], [12.799, 9.842, 6.768], [2.658, 3.78, 11.899], [8.031, 5.098, 0.411], [7.284, 7.832, 2.759], [1.63, 6.311, 14.004], [3.345, 12.147, 9.762], [8.204, 9.612, 9.182], [5.418, 13.157, 3.764], [10.671, 12.189, 8.23]], "S": [[0.102, 8.282, 0.201], [5.007, 0.911, 12.753], [0.087, 5.475, 5.456], [7.226, 5.215, 9.735], [7.94, 13.024, 11.349], [2.655, 10.174, 2.193], [6.687, 5.376, 6.257], [13.211, 1.92, 11.381], [6.644, 11.022, 8.421], [12.143, 13.483, 9.263], [10.882, 8.14, 13.791], [12.016, 7.82, 7.222], [7.361, 9.815, 1.763], [11.754, 6.681, 3.669], [8.539, 7.911, 7.804], [8.562, 6.084, 2.373], [4.954, 7.825, 8.884], [1.383, 7.643, 8.302], [7.177, 6.601, 13.278], [3.667, 8.349, 5.587], [2.378, 2.774, 9.952], [13.028, 5.119, 13.088], [14.062, 9.343, 5.01], [2.338, 10.222, 10.868], [6.577, 3.451, 0.814], [0.953, 13.702, 13.224], [11.686, 14.019, 13.698], [11.69, 2.968, 4.76], [13.718, 11.344, 1.301], [7.532, 8.799, 11.142], [3.436, 14.141, 3.494], [13.225, 8.013, 10.862], [5.994, 0.402, 9.135], [1.986, 2.883, 13.723], [4.523, 3.169, 4.187], [11.293, 11.373, 6.233], [12.8, 10.983, 12.139], [7.798, 2.49, 11.736], [1.403, 13.604, 9.694], [0.152, 13.207, 6.219], [1.858, 5.993, 11.564], [3.028, 11.055, 7.607], [3.226, 4.928, 7.345], [13.805, 10.547, 8.689], [10.049, 4.334, 14.163], [5.17, 6.997, 2.419], [7.578, 8.476, 4.846], [6.196, 0.183, 5.438], [13.747, 2.107, 7.737], [13.554, 4.859, 9.302], [2.057, 6.649, 2.773], [3.125, 1.115, 7.109], [3.468, 7.787, 13.737], [10.213, 5.955, 10.957], [9.634, 0.803, 2.5], [9.076, 13.674, 7.802], [13.574, 3.707, 2.108], [10.144, 10.584, 9.712], [1.029, 2.052, 4.495], [10.281, 11.815, 1.762], [6.592, 13.224, 1.838], [5.084, 11.069, 4.458], [13.177, 14.105, 2.816], [4.748, 4.555, 12.019], [8.43, 12.117, 4.697]]}}, "run_times": ["melt and quench on a learned NEP in LAMMPS, and an anneal on PET-MAD-S 1.6, 6 runs (100 atoms): 862 to 2,202 s each on 4 vCPUs (AMD EPYC, Intel Xeon).", "r²SCAN+rVV10 relaxation in VASP, 6 runs (100 atoms): 244 to 1,373 s each on 16 vCPUs (AMD EPYC, Intel Xeon).", "r²SCAN response to a field in VASP, 4 runs (100 atoms): 1,299 to 2,143 s each on 16 vCPUs (AMD EPYC, Intel Xeon).", "r²SCAN+rVV10 force constants in VASP, 4 runs (100 atoms): 427 to 1,240 s each on 16 vCPUs (AMD EPYC, Intel Xeon).", "r²SCAN+rVV10 elastic constants in VASP, 6 runs (100 atoms): 688 to 1,077 s each on 16 vCPUs (AMD EPYC, Intel Xeon).", "HSE06 levels in VASP, 4 runs (100 atoms): 141 to 526 s each on 16 vCPUs (AMD EPYC, Intel Xeon).", "r²SCAN optical spectrum in VASP, 4 runs (100 atoms): 365 to 1,320 s each on 16 vCPUs (AMD EPYC, Intel Xeon)."]}